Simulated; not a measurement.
{"formula": "MgB7", "space_group": "Imma", "property": "effective masses", "method": {"name": "r²SCAN without spin–orbit coupling or phonons, as the bare bands' conductivity masses, averaged over each edge's carriers at 300 K", "program": "The DFT code and BoltzTraP2 26.3.1", "known_error": "In our tests against HSE06 with spin–orbit coupling, r²SCAN's mean masses were 8% off for the electrons of 12 semiconductors and 13% off for the holes of nine, which were mostly too light."}, "notes": ["A carrier's mass is the harmonic mean over directions.", "The distance to the next band is the least at one k-point, among the states within 0.1 eV of the edge.", "Coordinates of k are in the reciprocal axes of the conventional cell.", "The remaining notes are on the crystal's structure and ground state.", "The gap in r²SCAN is typically 20 to 30% too narrow, by our tests."], "caution": "Some of these results are doubtful; see the notes after them.", "values": {"electron_mass_mₑ": 0.62, "electron_masses_by_direction_mₑ": {"along b": 0.38, "along a": 0.63, "along c": 1.7}, "electron_density_of_states_mass_mₑ": 2.2, "effective_density_of_conduction_states_at_300_K_per_cm3": 8.1e+19, "conduction_bottom_at": "near k = (0.27, 0, 0.15)", "distance_to_the_next_conduction_band_eV": 0.6, "hole_mass_mₑ": 1.0, "hole_masses_by_direction_mₑ": {"along b": 0.71, "along a": 1.1, "along c": 1.8}, "hole_density_of_states_mass_mₑ": 2.2, "effective_density_of_valence_states_at_300_K_per_cm3": 8.4e+19, "valence_top_at": "near k = (0.17, 1, 0)", "distance_to_the_next_valence_band_eV": 0.0}, "structure": {"cell": {"a": 5.957, "b": 10.436, "c": 8.1}, "sites": [["Mg", "4c", 0.25, 0.25, 0.25], ["Mg", "4e", 0, 0.25, 0.6348], ["B", "8h", 0, 0.0825, 0.1761], ["B", "8h", 0, 0.1411, 0.3843], ["B", "8h", 0, 0.1662, 0.9755], ["B", "16j", 0.1557, 0.0637, 0.8368], ["B", "16j", 0.2468, 0.078, 0.0447]], "relaxed_in": "r²SCAN", "starting_structure": "a measured one from the Crystallography Open Database"}, "ground_state": {"method": "r²SCAN", "program": "dft", "energy_above_hull_meV_per_atom": 0, "magnetic_order": "none"}, "notes_on_the_results": {"notes": ["HSE06 puts the conduction bottom at zone-boundary point k = (0.5, 0, 0.5), so the electrons' masses may differ from these."]}, "run_times": {"this_property": ["r²SCAN single point with band energies, 5 runs (32 atoms, 45 k-points): from 7 s (bands at 48 k-points) to 34 s (bands at 320 k-points) on 16 vCPUs (Intel Xeon), summing to 1.8 min.", "r²SCAN single point with band energies, 2 runs (32 atoms, 45 k-points): 6 s (bands at 1 k-point) and 14 s (bands at 17 k-points) on 4 vCPUs.", "BoltzTraP2, band interpolation and Boltzmann transport (32 atoms, 5 bands, 553 irreducible k-points): 45 s on 4 vCPUs (AMD EPYC).", "Together these used 33 vCPU-minutes."]}}